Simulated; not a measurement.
{"material": "amorphous Ge₃₀Te₃₇Se₃₃", "family": "infrared chalcogenide glasses", "design": {"base": "Se", "second": "Te", "second_percent": 37, "third": "Ge", "third_percent": 30, "fourth": null, "fourth_percent": 0}, "nominal_atomic_percent": {"Ge": 30.0, "Se": 33.0, "Te": 37.0}, "method": "One cell of this glass, which learned potentials quenched from the melt and DFT then relaxed. One cell's values scatter about the glass's. The melts were cooled under a load, which was chosen to bring six trial glasses near their measured densities. So fast a quench leaves more disorder than a real glass has, and the composition may really crystallise or unmix. VASP then calculated the cells in r²SCAN+rVV10 at one k-point, without spin. A cell counts as relaxed if no force is over 0.15 eV/Å. A learned potential proposes how the ions follow a strain or a field, and directions in which it slides are pinned. That can leave one cell's modulus a fifth too high. The moduli are Voigt's averages, an upper bound. Neighbours are counted within 0.4 Å of the sum of their covalent radii but not across four-membered rings, and their means are over the atoms. The mean bond length averages each kind of bond's median. The formation energy is from the elements' crystals and molecules, whose runs had their own cutoff and k-meshes, with no correction. The electrons' responses are plain r²SCAN's. The spectrum is of independent electrons on a finer mesh, with the empty bands raised by HSE06's shift. Tauc's line is fitted where α is 100,000 to 400,000 per cm. The index is at 1550 nm, from that spectrum alone. The index leaves out the defects' absorption, below the Tauc gap or under 0.25 eV in r²SCAN. A nearly gapless cell's index can be a fifth from the others'.", "check_against_measurements": {"summary": "Against measurements on chalcogenide films and glasses, this method's mean error, and its root-mean-square error in a change, were: density 3% low and 4% (32 cases, and 1 with no value); Young's modulus 14% low and 20% (32 cases); index 7% high and 11% (18 cases); dielectric constant κ 4% high and 24% (8 cases, and 2 with no value); Tauc gap 22% low and 29% (27 cases). Over amorphous materials of all sorts, they were 1% high and 2% for 50 bond lengths, and 1% high and 13% for 53 coordination numbers. Between like materials the Tauc gap did no better than predicting no change. There were too few cases to judge dielectric constant κ. No formation energy or thermal conductivity was compared.", "properties": {"density": {"bar": "met", "least_change_taken_as_resolved": "10%"}, "Young's modulus": {"bar": "missed, with an error in a change of 20%, against a bar of 13% and 44% for predicting no change", "least_change_taken_as_resolved": "22%"}, "refractive index": {"bar": "missed, with an error in a change of 11%, against a bar of 3.5% and 22% for predicting no change", "least_change_taken_as_resolved": "13%"}, "mean bond length": {"bar": "missed, with an error in a change of 2.7% among films, against a bar of 2% and 22% for predicting no change", "least_change_taken_as_resolved": "4%"}, "mean coordination number": {"bar": "missed, with an error in a change of 13% (15% among films), against a bar of 10% and 69% for predicting no change", "least_change_taken_as_resolved": "17%"}}, "failed": {"Tauc gap, between like materials": "an error in a change of 29%, against a bar of 9% and 24% for predicting no change"}}, "atoms_in_the_cell": {"Ge": 30, "Se": 33, "Te": 37}, "density_g_per_cm3": 4.885, "youngs_modulus_gpa": 18.902, "mean_coordination": 2.62, "mean_bond_length_angstrom": 2.526, "formation_energy_ev_per_atom": -0.057, "bulk_modulus_gpa": 15.655, "shear_modulus_gpa": 7.277, "failures": [], "structure_from_the_learned_potential": {"cubic_cell_side_angstrom": 14.688, "positions_angstrom": {"Ge": [[0.202, 11.527, 10.387], [2.718, 7.755, 12.997], [9.011, 12.992, 9.732], [13.875, 9.995, 7.257], [9.394, 2.859, 0.794], [2.098, 3.029, 3.086], [7.479, 13.584, 6.352], [12.272, 9.165, 4.07], [4.894, 5.359, 10.215], [8.485, 9.197, 10.283], [11.052, 5.548, 12.909], [11.818, 13.85, 7.551], [12.215, 8.886, 11.233], [13.924, 5.998, 4.183], [3.213, 6.271, 1.096], [7.824, 1.027, 3.691], [0.951, 4.168, 6.64], [4.533, 5.758, 4.63], [12.339, 4.359, 10.365], [12.889, 11.728, 13.714], [11.297, 1.035, 9.107], [12.216, 3.913, 6.742], [0.512, 11.701, 4.092], [1.469, 14.015, 11.347], [6.764, 7.174, 7.591], [6.115, 3.47, 1.879], [12.977, 0.645, 13.95], [10.538, 14.096, 1.232], [8.643, 8.304, 4.49], [6.737, 10.52, 3.708]], "Se": [[10.1, 0.052, 10.896], [7.099, 5.525, 9.277], [10.737, 11.973, 0.129], [10.282, 12.078, 7.956], [7.52, 4.118, 0.046], [12.465, 0.596, 1.752], [3.747, 3.838, 1.225], [8.378, 11.368, 11.331], [4.681, 7.553, 14.416], [4.556, 7.136, 6.625], [10.454, 8.052, 3.0], [1.312, 6.317, 14.35], [12.018, 8.775, 6.409], [5.966, 1.128, 2.174], [10.507, 8.45, 9.412], [6.746, 8.219, 3.077], [0.673, 6.447, 5.983], [6.772, 9.337, 8.604], [13.268, 5.812, 12.014], [7.33, 1.5, 11.771], [7.199, 11.95, 1.838], [1.611, 9.95, 12.959], [14.522, 13.356, 14.105], [9.085, 0.697, 14.54], [7.034, 1.315, 5.893], [6.827, 13.795, 8.883], [11.71, 5.354, 4.885], [12.938, 5.52, 8.386], [10.053, 4.459, 11.032], [2.993, 7.1, 3.297], [8.58, 10.518, 5.27], [8.685, 6.667, 6.256], [13.931, 7.962, 2.861]], "Te": [[14.165, 12.631, 7.854], [3.195, 11.54, 8.95], [1.321, 9.887, 5.789], [4.848, 4.596, 12.671], [12.588, 11.714, 3.81], [7.114, 1.653, 9.259], [14.531, 8.846, 9.47], [6.934, 4.735, 4.007], [5.019, 13.521, 5.409], [0.477, 2.202, 14.432], [9.556, 2.941, 3.404], [13.971, 2.093, 5.98], [9.196, 13.473, 3.494], [10.018, 2.862, 7.688], [13.897, 9.354, 14.218], [13.357, 1.968, 10.328], [4.593, 10.821, 5.111], [3.714, 13.469, 12.71], [11.637, 3.986, 0.204], [12.238, 11.69, 11.192], [2.956, 14.24, 9.037], [1.448, 10.999, 1.766], [14.67, 4.358, 2.305], [1.358, 14.004, 4.947], [1.429, 0.541, 2.369], [7.679, 7.794, 12.364], [4.84, 1.832, 12.421], [3.805, 3.369, 8.901], [3.537, 7.613, 10.468], [1.705, 2.004, 12.004], [3.3, 3.397, 5.471], [3.599, 12.685, 1.688], [5.202, 10.687, 0.656], [4.221, 11.019, 11.629], [10.091, 7.914, 13.614], [1.352, 4.592, 9.153], [11.82, 0.216, 5.221]]}}, "structure_relaxed_by_dft": {"cubic_cell_side_angstrom": 14.784, "positions_angstrom": {"Ge": [[14.68, 11.583, 10.618], [3.279, 7.615, 13.088], [9.039, 12.889, 9.769], [14.069, 10.129, 7.27], [9.529, 3.195, 0.973], [2.161, 3.076, 3.21], [7.66, 13.641, 6.267], [12.446, 9.232, 4.107], [5.162, 5.234, 10.224], [8.426, 9.1, 10.305], [11.357, 5.8, 13.068], [11.811, 13.86, 7.686], [12.15, 8.713, 11.148], [14.093, 6.053, 4.319], [3.476, 6.232, 1.148], [7.947, 1.042, 3.721], [0.859, 4.148, 6.695], [4.545, 5.731, 4.785], [12.534, 4.338, 10.56], [12.491, 11.743, 13.71], [11.328, 0.971, 9.236], [12.268, 3.904, 6.878], [0.439, 12.035, 4.131], [1.372, 14.393, 11.021], [6.841, 7.266, 7.526], [6.16, 3.547, 2.098], [12.951, 0.745, 13.973], [10.51, 14.419, 1.144], [8.761, 8.437, 4.446], [6.679, 10.526, 3.661]], "Se": [[10.102, 14.659, 10.974], [7.239, 5.507, 9.053], [10.353, 12.439, 14.606], [10.312, 12.017, 7.964], [7.64, 4.568, 0.489], [12.585, 0.497, 1.729], [3.854, 3.793, 1.286], [8.264, 11.277, 11.345], [5.133, 7.355, 14.629], [4.606, 7.245, 6.627], [10.609, 8.166, 3.014], [1.664, 6.375, 14.406], [12.191, 8.907, 6.458], [6.147, 1.201, 2.145], [10.418, 8.377, 9.351], [6.845, 8.214, 3.068], [0.783, 6.487, 6.095], [6.734, 9.375, 8.602], [13.613, 5.703, 12.206], [7.263, 0.86, 11.871], [6.899, 11.839, 1.68], [2.206, 9.792, 12.952], [14.207, 13.352, 13.658], [9.213, 1.157, 14.595], [7.064, 1.269, 5.897], [6.911, 13.7, 8.783], [11.866, 5.436, 5.027], [13.085, 5.481, 8.534], [10.267, 4.654, 11.263], [3.041, 6.987, 3.344], [8.568, 10.664, 5.171], [8.824, 6.856, 6.244], [14.091, 7.975, 2.94]], "Te": [[14.201, 12.736, 8.058], [3.006, 11.682, 9.077], [1.376, 10.183, 5.731], [5.936, 4.381, 12.515], [12.606, 11.792, 3.756], [7.18, 1.393, 9.404], [14.748, 8.998, 9.468], [6.936, 4.78, 4.254], [5.161, 13.517, 5.349], [0.533, 2.002, 14.526], [9.684, 2.974, 3.573], [13.845, 1.954, 6.069], [9.151, 13.568, 3.251], [10.042, 2.895, 7.935], [13.244, 9.455, 14.588], [13.443, 1.88, 10.503], [4.625, 10.813, 5.182], [3.246, 13.633, 12.891], [11.758, 4.374, 0.425], [11.949, 11.432, 11.171], [3.252, 14.388, 9.054], [0.998, 12.024, 1.599], [0.032, 4.356, 2.45], [1.339, 14.272, 5.134], [1.473, 0.609, 2.465], [7.793, 7.724, 12.404], [4.928, 1.811, 12.528], [3.847, 3.344, 8.957], [3.752, 7.432, 10.546], [1.652, 2.221, 12.005], [3.333, 3.41, 5.618], [3.564, 12.963, 1.714], [4.768, 10.625, 0.836], [4.099, 11.26, 11.909], [10.439, 8.296, 13.538], [1.436, 4.671, 9.201], [11.774, 0.12, 5.349]]}}, "run_times": ["melt and quench on a learned NEP in LAMMPS, and an anneal on PET-MAD-S 1.6, 6 runs (100 atoms): 913 to 975 s each on 4 vCPUs (AMD EPYC).", "r²SCAN+rVV10 relaxation in VASP, 6 runs (100 atoms): 1,010 to 2,536 s each on 16 vCPUs (AMD EPYC).", "r²SCAN response to a field in VASP, 2 runs (100 atoms): 1,829 to 5,379 s each on 16 vCPUs (AMD EPYC, Intel Xeon).", "r²SCAN+rVV10 force constants in VASP, 2 runs (100 atoms): 610 to 1,131 s each on 16 vCPUs (AMD EPYC).", "r²SCAN+rVV10 elastic constants in VASP, 6 runs (100 atoms): 989 to 1,657 s each on 16 vCPUs (AMD EPYC, Intel Xeon).", "HSE06 levels in VASP, 4 runs (100 atoms): 215 to 271 s each on 16 vCPUs (AMD EPYC, Intel Xeon).", "r²SCAN optical spectrum in VASP, 4 runs (100 atoms): 802 to 869 s each on 16 vCPUs (AMD EPYC).", "r²SCAN response to a field in VASP, with no result, 2 runs: 135 to 5,453 s each on 16 vCPUs (AMD EPYC)."]}